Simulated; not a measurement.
{"formula": "Ag2SnTeS2", "space_group": "Imm2", "property": "point defect", "of": {"defect": "Tb on Ag's site"}, "method": {"name": "HSE06 supercell at one k-point, with the atoms held where r²SCAN+rVV10 left them after a search in PBEsol, and corrected for its size, with the 4f electrons of Tb held in the core, as many as Tb³⁺ has", "program": "VASP 6.6.1, with our DFT code for the band gap and the permittivities, and pydefect 0.10.1 for the correction", "known_error": "This sort of defect wasn't checked systematically, but donors' levels deeper than 0.1 eV were 0.3 eV from measured ones on average, and anion vacancies' 0.5 eV; any level at which the 4f shell of Tb gains or loses an electron is missing, and so is any charge that needs one."}, "notes": ["The 4f electrons of Tb are held in the core, so any band edge, level or trapping that they would bring is left out.", "Only the nearest neighbours are listed, so longer bonds may be left out.", "The remaining notes are on the crystal's structure and ground state.", "r²SCAN+rVV10 puts Cu's and Ag's filled d levels too high, so such a compound's gap is typically 0.6 to 1.1 eV too narrow, and can close."], "caution": "Some of these results are doubtful; see the notes after them.", "values": {"host_band_gap_eV": 0.94}, "structure": {"cell": {"a": 4.295, "b": 12.346, "c": 6.053}, "sites": [["Ag", "4d", 0, 0.3155, 0], ["Sn", "2a", 0, 0, 0.0825], ["Te", "2b", 0, 0.5, 0.284], ["S", "4d", 0, 0.1661, 0.286]], "relaxed_in": "r²SCAN+rVV10", "starting_structure": "a calculated one, made by putting other elements into a structure from the Materials Project or the Crystallography Open Database and relaxing it with the learned potential PET-OMat"}, "ground_state": {"method": "r²SCAN+rVV10", "program": "our DFT code", "energy_above_hull_meV_per_atom": 67, "magnetic_order": "none"}, "notes_on_the_results": {"notes": ["Charges from +2 to 0 were calculated, in a supercell of 48 atoms whose images lie 10.5 Å apart. There, at one mean-value k-point, away from Γ, VASP relaxed ten defect structures with PBEsol, and then, with r²SCAN+rVV10, the best at each charge that the defect held. A relaxation stops, often at its first step in the second functional, once it is predicted to gain under 4 meV more in the first or 8 meV in the second, and that gain is counted. One that runs out of steps may have up to 50 meV left. The size correction (after Kumagai and Oba) uses a static permittivity of 10.4 to 12.3 by axis, from our DFT code's perturbation theory with r²SCAN. That functional gives this crystal a direct gap of only 0.37 eV, so the permittivity is a rough one, from a coarse k-mesh that avoids the points of high symmetry.", "VASP then ran HSE06 on two of the defect's structures and on the perfect cell, with the atoms held. Those are the states that were stable in r²SCAN or might become so, and the hybrid hasn't tested any other charge. The valence-band top is the perfect cell's highest level, moved by r²SCAN's step from its k-point to the true top, and the gap of 0.9 eV is HSE06's by our DFT code. These values leave out spin–orbit coupling, which hardly changes the ground state's gap.", "As the Fermi level rises through the gap, the defect's charge seems to go from +2 to +1, then 0. (+2/+1) isn't settled: at a charge of +1, the search for a trapped electron found only one that has at most a quarter of its orbital on any one atom, and whose depth this method can't give. (+1/0) isn't settled: at a charge of +1, the search for a trapped electron found only one that has at most a quarter of its orbital on any one atom, and whose depth this method can't give. It isn't known whether the defect can turn negative.", "Counting from the valence-band top, the study from r²SCAN+rVV10's energies, in the same gap, has (+2/+1) not settled; (+1/0) not settled. Not all of that study's levels are settled.", "At a charge of +2, it has 3 S at 2.62 to 2.66 Å and 1 Te at 3.35 Å, where Ag had 3 S at 2.52 Å and 1 Te at 2.85 Å, and lies 0.9 Å off the site.", "In HSE06 some of the charge is in a band at a charge of +1, so that state is left out.", "These further numbers aren't settled. A state at a charge of +1 isn't counted, since some of the charge is in a band. If it is counted, then by HSE06's own states, at +2 and +1, (+2/+1) lies 0.02 eV below the conduction-band bottom. The energy of an electron in a wide orbital depends on the cell. At its one k-point, the perfect crystal's lowest empty level lies 0.59 eV above the conduction-band bottom, and the electron gains up to 0.10 eV by exchange with itself."]}, "run_times": {"this_property": ["Our DFT code, r²SCAN single point, 2 runs (6 atoms): 9 s (72 k-points) and 19 s (243 k-points) on 4 vCPUs.", "Our DFT code, r²SCAN single point with band energies, 5 runs (6 atoms, 135 k-points): from 8 s (bands at 8 k-points) to 14 s (bands at 5 k-points) on 4 vCPUs, summing to 51 s.", "Our DFT code, HSE06 single point with band energies (6 atoms, 135 k-points, bands at 4 k-points): 50 s on 16 vCPUs (AMD EPYC).", "Our DFT code, HSE06 single point (6 atoms, 135 k-points): 38 s on 16 vCPUs (AMD EPYC).", "Our DFT code, r²SCAN DFPT permittivity and Born charges with their ground state (6 atoms, 48 k-points): 2.9 min on 4 vCPUs (Intel Xeon 6975P-C).", "Our DFT code, r²SCAN DFPT Γ-point phonons with their ground state (6 atoms, 48 k-points): 12 min on 4 vCPUs (Intel Xeon Platinum 8488C).", "pydefect, finite-size charge corrections, 11 runs: 2 to 3 s each on 4 vCPUs, summing to 25 s.", "Its runs, timed or not, include those on the perfect crystal, and the semilocal search for the defect's structures."]}}